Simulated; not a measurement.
{"formula": "Ba2Mg5In3", "space_group": "P-4m2", "property": "orbital make-up of the electronic states", "method": {"name": "r²SCAN, with Löwdin's projections of the states", "program": "our DFT code", "known_error": "In our tests on 61 crystals, our DFT code and VASP agreed within 0.05 eV on a centre and 1 point on a share nine times in ten, but another choice of orbitals often changes a share by 10 to 60% of itself, and typically moves a centre by 0.1 eV, or by 0.3 for an early metal's d and 0.7 for a metal's p."}, "notes": ["Our DFT code projects the states on free atoms' orbitals, made orthogonal by Löwdin's method, and our own script averages over energy, so counts and shares are approximate.", "A shell's centre is the mean energy of the middle 80% of its filled states, over all its element's atoms, and its marks are the means around their 10% and 90% points. Its count includes its share of the bonds, so a formally empty shell has one too.", "Energies are from the Fermi level, and states are counted down to −17 eV. A shell may have gaps between its marks, so its centre is a mean and needn't be a level. Weight in a distant band can pull a mark far out, and the centre too.", "Densities of states are of both spins, and are converged to about 5%, except beside narrow peaks and in dips. Those at the Fermi level are averaged over about 0.1 eV, so beside a steep edge they take in its tail.", "The rest of the states lies in shells that aren't named, such as most elements' outer s, or in no orbital, as between the atoms. Most metals' empty p shells aren't projected on, so their neighbours' counts and shares take in part of that weight.", "The empty d shell of Ba is projected on for the shares, and not for the counts.", "The d shell of Ba is wide enough to take in part of the neighbours' states, so its weight at the Fermi level can be too high.", "These states are calculated without spin–orbit coupling, which would split Ba 5p and In 5p."], "structure": {"cell": {"a": 4.824, "c": 13.146}, "sites": [["Ba", "2g", 0, 0.5, 0.2661], ["Mg", "1a", 0, 0, 0], ["Mg", "1b", 0.5, 0.5, 0], ["Mg", "1c", 0.5, 0.5, 0.5], ["Mg", "2g", 0, 0.5, 0.8556], ["In", "1d", 0, 0, 0.5], ["In", "2g", 0, 0.5, 0.6335]], "relaxed_in": "r²SCAN", "starting_structure": "a calculated one from the Alexandria database"}, "values": {"filled_shells": {"Ba 5p": {"electrons_per_atom": 6.0, "centre_eV": -13.93, "lower_mark_eV": -14.0, "upper_mark_eV": -13.8}, "In 5s": {"electrons_per_atom": 1.4, "centre_eV": -5.48, "lower_mark_eV": -7.6, "upper_mark_eV": -2.2}, "In 5p": {"electrons_per_atom": 2.9, "centre_eV": -2.01, "lower_mark_eV": -5.9, "upper_mark_eV": -0.4}}, "states_at_the_fermi_level_per_eV_per_atom": 0.52, "mean_states_per_eV_per_atom_in_ranges_from_the_fermi_level": {"−1.5 to 0 eV": 0.56, "−0.3 to 0 eV": 0.62, "0 to 0.3 eV": 0.5, "0 to 1.5 eV": 0.41}, "shares_at_the_fermi_level_percent": {"Ba 5d": 33, "In 5p": 30, "In 5s": 1, "the rest": 35}, "states_at_the_fermi_level_per_eV_per_atom_of_its_element": {"Ba 5d": 0.86, "In 5s": 0.026, "In 5p": 0.52}}, "ground_state": {"method": "r²SCAN", "program": "our DFT code", "energy_above_hull_meV_per_atom": 86, "magnetic_order": "none"}, "notes_on_the_results": {"notes": ["Within 1.5 eV of the Fermi level the density of states, per eV and atom and averaged over about 0.1 eV, is highest (0.72) at −0.30 eV. It stays above half of that from −2.12 to +0.58 eV, which reaches beyond those 1.5 eV. Within 1.5 eV of the Fermi level it is lowest (0.29) at +0.70 eV.", "The remaining notes are on the crystal's structure and ground state.", "Another structure of this formula, one from Alexandria in space group Ibam, lies 45 meV per atom below the crystal."]}, "run_times": {"this_property": ["Our DFT code, r²SCAN single point with density of states, 2 runs (10 atoms, 192 k-points, 980-point k-mesh for the density of states): 37 to 42 s each on 16 vCPUs (Intel Xeon).", "Of these, the runs added for the analysis of the shells (methods run: r²SCAN) used 9.9 vCPU-minutes.", "Of these, the runs added for the analysis of the Fermi level (methods run: r²SCAN) used 11 vCPU-minutes.", "A calculation may also rest on runs that weren't added for it."]}}